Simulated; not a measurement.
{"material": "Fm-3m Pt(111) on P6₃/mmc Ti₃AlC₂(0001)", "family": "joints between two conductors", "design": {"substrate": "Ti3AlC2", "film": "Pt", "fit": 1}, "method": "One abrupt interface between two stoichiometric slabs in vacuum, at 0 K, with the film strained to the substrate. Indices are on the axes of each space group's standard setting. Each crystal was relaxed beforehand in r²SCAN+rVV10 in VASP. The learned potential PET-MAD ranked its faces and endings, and with D3 chose the arrangement, and but for magnetic metals and some other magnets set the film's thinning and inner displacements and each slab's far face, which DFT holds as they are. r²SCAN+rVV10 in our DFT code (PAW, 480 eV, dipole correction) relaxed up to 6 Å on each side of the interface, and the same atoms of each slab alone, for up to three pairs of endings. The values are those of the pair with the highest work of separation less the cost of its two cuts, which is the potential's less what the bare slabs gain in DFT.", "check_against_measurements": {"summary": "The works were compared with published values for 30 pairs. The 6 pairs of solid elements, whose values rest on estimated surface energies, were 0.27 J/m² off (root mean square), but the 24 of a metal on a carbide, nitride or boride, mostly measured as liquid drops and then raised by 28% (the median by which the solid metals' calculated surface energies exceed their liquids' measured surface tensions), were 1.3 J/m² too high on average, and their differences hardly beat predicting none (1.15 against 1.26 J/m²). The work functions of 41 faces, nearly all of elements, were 0.31 eV off, and 0.11 eV too low on average. Works between other compounds, and the distance, are unchecked. About a fifth of the library was added after this comparison: most of its magnets, ordered alloys and semimetals, every crystal of over 24 atoms, and those with Pr, Nd or a noble gas.", "properties": {"work of separation": {"bar": "missed, with an error in a change of 1.18 J/m², against a bar of 0.45 and 1.44 for predicting no change", "least_change_taken_as_resolved": "1.45 J/m²"}, "contact potential": {"bar": "missed, with an error in a change of 0.41 eV, against a bar of 0.30 and 0.82 for predicting no change", "least_change_taken_as_resolved": "0.45 eV"}}}, "warnings": ["Nothing tests how far the two crystals would react in time, or whether this interface could be grown. Other faces, endings or oxygen contents can give very different values."], "caution": "Some of these results are doubtful; see the notes after them.", "substrate": {"formula": "Ti3AlC2", "space_group": "P6_3/mmc", "lattice_lengths_A": [3.067, 3.067, 18.604], "face": "(0001)", "cells_in_the_ending": 1, "outer_planes_before_relaxing": "Ti, C at 1.1 Å, Ti at 2.4 Å", "on_the_relaxed_bare_face": "each element's outermost atom lies at a depth of 0.0 Å for Ti, 1.0 Å for C and 7.0 Å for Al", "bare_work_function_eV": 4.81}, "film": {"formula": "Pt", "space_group": "Fm-3m", "lattice_lengths_A": [3.935, 3.935, 3.935], "face": "(111)", "cells_in_the_ending": 1, "outer_planes_before_relaxing": "Pt, Pt at 2.3 Å", "note": "The lattice lengths are the unstrained crystal's, and the bare levels the strained film's.", "bare_work_function_eV": 5.81}, "fit": "4 cells of Pt(111) on 3 of Ti₃AlC₂(0001), with [1-10] along [1-100], in 24.4 Å² and 60 atoms; the film is strained by −4.5% and −4.5% in the plane and +6.1% along its normal", "values": {"work_of_separation_J_per_m2": 6.09, "shortest_distance_across_A": 2.48, "contact_potential_eV": 0.99}, "standard_errors": {}, "definitions": {"work_of_separation_J_per_m2": "The energy to part the interface into two relaxed slabs, with the film still strained.", "shortest_distance_across_A": "The shortest distance between an atom of the substrate and one of the film.", "contact_potential_eV": "The film's work function less the substrate's, on the bare faces that join."}, "search": ["the learned potential PET-MAD, with D3's dispersion, relaxed 32 placings of 2 pairs of endings, and has a work of separation of 6.29 J/m² for this one", "Ti₃AlC₂ ends, before relaxing and in one cell of its face, in Ti, C at 1.1 Å, Ti at 2.4 Å"], "other_endings": ["in the same DFT with Ti₃AlC₂ ending in Al, Ti at 2.3 Å, which ranks 1.44 J/m² behind: contact potential +1.43 eV and work of separation 4.65 J/m², with a bare work function of 4.38 eV for Ti₃AlC₂ and Pt–Al nearest across (its joined cell's furthest atom, of Pt, moved 1.51 Å; less sure, for a rearranged joined cell, a rearranged bare slab and a slab that may have changed form)"], "bonding": "shortest distance across 2.48 Å (Pt–Ti, the film's atom first); contacts within 1.17 times their covalent radii and 0.7 Å of both atoms' shortest: Pt–Ti 28.6 per nm² at 2.48–2.70 Å", "structure": {"cell_A": [[0.0, 5.312, 0.0], [-4.6, -2.656, 0.0], [0.0, 0.0, 44.8]], "symbols": "Al Ti C Ti C Ti Al Ti C Ti C Ti Al Ti C Ti C Ti Al Ti C Ti C Ti Al Ti C Ti C Ti Al Ti C Ti C Ti Pt Pt Pt Pt Pt Pt Pt Pt Pt Pt Pt Pt Pt Pt Pt Pt Pt Pt Pt Pt Pt Pt Pt Pt", "substrate_atoms": 36, "positions_from_the_learned_potential_A": [[-3.06, -0.0, 7.02], [-3.07, 1.77, 9.26], [-1.53, 0.88, 10.35], [-3.07, -0.0, 11.63], [-3.07, 1.77, 12.92], [-1.53, 0.89, 13.99], [-3.07, 0.0, 16.27], [-1.53, 0.89, 18.56], [-3.07, 1.77, 19.63], [-3.07, -0.0, 20.91], [-1.54, 0.89, 22.22], [-3.07, 1.77, 23.27], [-4.6, 2.65, 7.02], [-0.0, 1.77, 9.26], [-3.07, 3.54, 10.35], [-0.0, -0.0, 11.63], [0.0, 1.77, 12.92], [-3.07, -1.77, 13.99], [0.0, 0.0, 16.27], [-3.07, -1.77, 18.56], [-0.0, 1.77, 19.63], [-0.01, 0.0, 20.91], [-3.07, 3.53, 22.22], [-4.6, -0.89, 23.31], [-1.53, 2.65, 7.02], [-1.53, 4.43, 9.26], [-0.0, 3.54, 10.35], [-1.54, 2.66, 11.63], [-1.53, 4.43, 12.92], [0.0, 3.54, 13.99], [-1.53, 2.66, 16.27], [0.0, 3.54, 18.56], [-1.53, 4.43, 19.63], [-1.53, 2.66, 20.91], [-4.59, 0.89, 22.22], [-1.53, 4.43, 23.31], [-3.13, -0.73, 37.78], [-3.9, 0.59, 35.33], [-2.36, 3.25, 32.93], [-3.45, -0.2, 30.51], [-4.54, 1.68, 28.08], [-0.76, 3.09, 25.5], [-3.13, 1.92, 37.78], [-3.9, -2.06, 35.33], [-2.36, 0.6, 32.93], [-3.44, 2.46, 30.52], [-4.54, -0.97, 28.05], [-0.73, 0.43, 25.5], [-0.83, 0.59, 37.78], [-1.6, 1.92, 35.33], [-0.06, 4.58, 32.93], [-1.14, 1.13, 30.51], [-2.23, 3.02, 28.08], [-3.05, 1.76, 25.73], [-0.83, 3.25, 37.78], [-1.6, -0.73, 35.33], [-0.06, 1.93, 32.93], [-1.15, 3.79, 30.51], [-2.24, 0.36, 28.07], [-3.05, -0.88, 25.5]], "relaxed_positions_A": [[-3.06, -0.0, 7.02], [-3.07, 1.77, 9.26], [-1.53, 0.88, 10.35], [-3.07, -0.0, 11.63], [-3.07, 1.77, 12.92], [-1.53, 0.89, 13.99], [-3.07, 0.0, 16.27], [-1.53, 0.89, 18.56], [-3.07, 1.77, 19.63], [-3.07, -0.0, 20.92], [-1.55, 0.89, 22.21], [-3.08, 1.78, 23.3], [-4.6, 2.65, 7.02], [-0.0, 1.77, 9.26], [-3.07, 3.54, 10.35], [-0.0, -0.0, 11.63], [0.0, 1.77, 12.92], [-3.07, -1.77, 13.99], [0.0, 0.0, 16.27], [-3.07, -1.77, 18.56], [-0.0, 1.77, 19.63], [-0.01, 0.0, 20.92], [-3.07, 3.53, 22.21], [-4.61, -0.89, 23.3], [-1.53, 2.65, 7.02], [-1.53, 4.43, 9.26], [-0.0, 3.54, 10.35], [-1.54, 2.66, 11.63], [-1.53, 4.43, 12.92], [0.0, 3.54, 13.99], [-1.53, 2.66, 16.27], [0.0, 3.54, 18.56], [-1.54, 4.43, 19.63], [-1.54, 2.66, 20.92], [-4.6, 0.89, 22.21], [-1.54, 4.42, 23.3], [-3.01, -0.69, 37.83], [-3.78, 0.63, 35.38], [-2.24, 3.29, 32.98], [-3.39, -0.18, 30.54], [-4.56, 1.68, 28.11], [-0.78, 3.07, 25.51], [-3.01, 1.96, 37.83], [-3.78, -2.02, 35.38], [-2.24, 0.64, 32.98], [-3.39, 2.47, 30.55], [-4.55, -0.97, 28.06], [-0.75, 0.41, 25.5], [-0.71, 0.63, 37.83], [-1.48, 1.96, 35.38], [0.06, 4.62, 32.98], [-1.09, 1.14, 30.54], [-2.24, 3.02, 28.12], [-3.06, 1.74, 25.77], [-0.71, 3.29, 37.83], [-1.48, -0.69, 35.38], [0.06, 1.97, 32.98], [-1.09, 3.8, 30.55], [-2.24, 0.36, 28.09], [-3.07, -0.89, 25.51]], "largest_force_eV_per_A": 0.028}, "notes_on_the_results": {"warnings": ["The joined cell has rearranged, moving an atom of Pt in Pt by 1.4 Å, and another search could end elsewhere.", "Alone, the slab of Pt has rearranged, moving an atom of Pt by 1.4 Å, much as in the joined cell. Its bare levels are that slab's, and the work is measured against it.", "In the joined cell, through much of the slab of Pt, some distances between neighbours have changed by about 0.5 Å beyond any strain, so it may no longer have the structure that is named."]}, "run_times": ["structure search with the learned potential PET-MAD and D3 (60 atoms): 125 s on 16 vCPUs (AMD EPYC).", "r²SCAN+rVV10 relaxation of a slab in our DFT code, 5 runs (24 to 60 atoms): 19 to 231 s each on 16 vCPUs (AMD EPYC, Intel Xeon).", "r²SCAN+rVV10 single point of a slab in our DFT code, 5 runs (24 to 60 atoms): 31 to 201 s each on 16 vCPUs (AMD EPYC, Intel Xeon)."]}